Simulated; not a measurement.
{"formula": "MoAl2", "space_group": "Cmcm", "property": "electric field gradients and quadrupole couplings", "method": {"name": "r²SCAN", "program": "dft", "known_error": "In our tests on 74 crystals, 83 quadrupole couplings of various elements lay typically 10% from the measured ones, and within 25% four times in five, though small ones can be far off."}, "notes": ["The gradients are for atoms at rest. Vzz is the tensor's principal value of largest size. A coupling is the size of eQVzz/h, for the isotope's tabulated quadrupole moment Q (Stone, IAEA, INDC(NDS)-0833, 2021). A site's number counts its element's sites in the structure's order."], "caution": "Some of these results are doubtful; see the notes after them.", "values": {"sites": {"Mo": {"Vzz_1e21_V_per_m2": -9.66, "asymmetry": 0.68, "isotope": "95Mo", "quadrupole_coupling_size_MHz": 5.14, "highest_NQR_line_MHz": 1.43}, "Al1": {"Vzz_1e21_V_per_m2": 2.26, "asymmetry": 0.15, "Vzz_axis": "along b", "isotope": "27Al", "quadrupole_coupling_size_MHz": 8.0, "highest_NQR_line_MHz": 2.39}, "Al2": {"Vzz_1e21_V_per_m2": 1.22, "asymmetry": 0.96, "Vzz_axis": "along c", "isotope": "27Al", "quadrupole_coupling_size_MHz": 4.31, "highest_NQR_line_MHz": 1.15}}}, "structure": {"cell": {"a": 3.686, "b": 13.293, "c": 3.678}, "sites": [["Mo", "4c", 0, 0.0964, 0.25], ["Al", "4c", 0, 0.4294, 0.25], ["Al", "4c", 0, 0.7477, 0.25]], "relaxed_in": "r²SCAN", "starting_structure": "a calculated one from the Alexandria database"}, "ground_state": {"method": "r²SCAN", "program": "dft", "energy_above_hull_meV_per_atom": 33, "magnetic_order": "none"}, "notes_on_the_results": {"notes": ["By Löwdin's projections, Al1's p orbital along the axis of Vzz holds 0.64 electrons, and the two across it 0.74 each on average; Al2's p orbital along the axis of Vzz holds 0.67 electrons, and the two across it 0.76 each on average. These counts move charge from anions to cations, so they compare only between sites with like neighbours, and to about 0.03 electron. In our tests an imbalance of under 0.2 electron followed the gradient poorly.", "At Mo, a coarser mesh of k-points may change the gradient by up to a quarter, or by 0.04 × 10²¹ V/m² where it is small.", "Where the asymmetry is near 1, Vzz's sign and axis say little."]}, "run_times": {"this_property": ["r²SCAN single point with electric field gradients, 2 runs (6 atoms): 5 s (2,240 k-points) and 6 s (4,224 k-points) on 16 vCPUs (AMD EPYC).", "r²SCAN single point (6 atoms, 1,080 k-points): 9 s on 4 vCPUs (AMD EPYC).", "Together these used 3.5 vCPU-minutes."]}}